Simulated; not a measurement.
{"material": "Zr₂Ga on GaSb(001)", "family": "metallic compounds on III–V and II–VI semiconductors", "design": {"semiconductor": "GaSb", "face": "(001)", "contact": "Zr2Ga"}, "name": "Zr₂Ga on GaSb(001)", "semiconductor": "GaSb", "semiconductor_face": "(001)", "contact": "Zr2Ga", "contact_structure": "relaxed from COD 1524521", "contact_space_group": "I4/mcm", "spin": "none, so any magnetic order is left out", "terminating_element": null, "segregated_element": null, "method": "Periodic cells of alternating semiconductor and contact, each with two interfaces and its own orientation of the contact, which takes the strain. The learned potential PET-MAD chose each cell's endings and arrangement. Our DFT code then relaxed all but the semiconductor's middle in r²SCAN (PAW, 480 eV). A barrier joins r²SCAN's Fermi level to the bulk's HSE06 band edges through the electrostatic potential in that middle, with spin–orbit coupling in the valence edge. It and the interface energy are means of the cell's two interfaces. The interface energy is against the bulk semiconductor and the strained contact, whose strain energy is the learned potential's, at the chemical potentials given, which are in the middle of any range that is left free, and against the pure element for any added atoms. That with no reservoir has each cell at the potentials that favour it least, of those that the two crystals allow. A relaxation has settled once its forces are under 0.12 eV/Å and the next step promises under 0.03 eV, or once they are under 0.35 eV/Å and two steps have gained under 0.03 eV.", "check_against_measurements": {"summary": "This method failed its comparison with measurements on such contacts. Against 47 published barriers of cleanly laid contacts on III–V crystals, nearly all pure metals and two on an antimony-covered face, it was 0.30 eV off (root mean square), and 0.19 eV too low on average. The difference between two contacts on one crystal was 0.22 eV off, which is worse than the 0.17 eV of predicting none, though the difference between two semiconductors under one metal did beat that. These compounds, the ordered alloys and interface energies are unchecked. So these values are this method's, and aren't known to be a real contact's.", "properties": {}}, "notes": ["every interface is clean and at 0 K; the search lets the outer 3 to 4 Å of each crystal mix, which for a reactive metal can take up most or all of the contact, as that may be only 11 Å thick", "the search is short and can miss the lowest arrangement, and the barriers have no image lowering or band bending", "the k-mesh is shifted to leave out the zone's centre, so states at a band's very edge aren't sampled; a negative barrier means that the Fermi level lies in the band, and its size is rough", "VASP supplied the band edges' small steps from the k-mesh to the true extrema, and the spin–orbit shift"], "caution": "Some of these results are doubtful; see the notes after them.", "electron_barrier_eV": 0.34, "hole_barrier_eV": 0.2, "hse06_band_gap_eV": 0.54, "interface_energy_J_per_m2": 0.28, "interface_energy_with_no_reservoir_J_per_m2": 0.34, "values_are": "means over the cells", "cells_without_a_result": 0, "barrier_standard_error_eV": 0.13, "barrier_standard_error_is": "from the difference between a cell's two interfaces", "chemical_potentials_against_the_elements_eV": {"Ga": -0.23, "Sb": -0.23, "Zr": -0.69}, "cells": [{"contact_face": "(101)", "contact_strains_percent": [0.5, -3.0], "area_angstrom2": 112.8, "formula": "Ga75Sb48Zr59", "electron_barrier_eV": 0.37, "hole_barrier_eV": 0.17, "interface_energy_J_per_m2": 0.13, "rough_electron_barriers_at_the_semiconductors_upper_and_lower_faces_from_the_field_in_its_middle_eV": [0.64, 0.1], "k_mesh": [4, 2, 1], "largest_force_eV_per_angstrom": 0.047, "relaxation_settled": true, "thickest_mixed_layer_angstrom": 1.9, "contact_atoms": 87, "contact_atoms_over_3.6_angstrom_from_the_semiconductors": 52, "structure_from_the_learned_potential": {"lattice_angstrom": [[8.672, 0.0, 0.0], [0.0, 13.008, 0.0], [2.999, 4.146, 38.96]], "species": ["Zr", "Zr", "Zr", "Zr", "Ga", "Ga", "Ga", "Ga", "Zr", "Zr", "Zr", "Zr", "Zr", "Zr", "Ga", "Ga", "Zr", "Zr", "Ga", "Ga", "Zr", "Zr", "Zr", "Zr", "Ga", "Ga", "Ga", "Ga", "Zr", "Sb", "Ga", "Zr", "Sb", "Sb", "Sb", "Sb", "Sb", "Ga", "Ga", "Ga", "Ga", "Ga", "Ga", "Sb", "Sb", "Sb", "Sb", "Sb", "Sb", "Ga", "Ga", "Ga", "Ga", "Ga", "Ga", "Sb", "Sb", "Sb", "Sb", "Sb", "Sb", "Ga", "Ga", "Ga", "Ga", "Ga", "Ga", "Sb", "Sb", "Sb", "Sb", "Sb", "Sb", "Ga", "Ga", "Ga", "Ga", "Ga", "Ga", "Sb", "Sb", "Sb", "Sb", "Sb", "Sb", "Ga", "Ga", "Ga", "Ga", "Ga", "Ga", "Sb", "Sb", "Sb", "Sb", "Sb", "Sb", "Ga", "Ga", "Ga", "Ga", "Ga", "Ga", "Sb", "Sb", "Sb", "Sb", "Sb", "Sb", "Ga", "Ga", "Ga", "Ga", "Ga", "Zr", "Sb", "Sb", "Ga", "Sb", "Sb", "Sb", "Sb", "Zr", "Zr", "Zr", "Zr", "Ga", "Ga", "Zr", "Ga", "Ga", "Zr", "Zr", "Zr", "Zr", "Zr", "Zr", "Zr", "Ga", "Ga", "Ga", "Ga", "Zr", "Zr", "Zr", "Zr", "Zr", "Zr", "Zr", "Zr", "Ga", "Ga", "Ga", "Ga", "Zr", "Zr", "Zr", "Zr", "Zr", "Zr", "Zr", "Zr", "Ga", "Ga", "Ga", "Ga", "Zr", "Zr", "Zr", "Zr", "Zr", "Zr", "Zr", "Zr", "Ga", "Ga", "Ga", "Ga", "Zr", "Zr", "Zr", "Zr"], "cartesian_positions_angstrom": [[5.525, 6.358, -15.526], [1.156, 9.62, -15.489], [1.225, 3.096, -15.364], [5.506, 12.868, -15.34], [2.829, 7.279, -15.079], [7.196, 3.963, -15.039], [7.138, 10.551, -14.963], [2.821, 0.734, -14.887], [4.438, 9.618, -14.791], [0.105, 12.887, -14.75], [0.135, 6.325, -14.758], [4.492, 3.047, -14.708], [2.718, 5.095, -13.143], [7.012, 8.343, -13.047], [4.453, 7.228, -13.047], [0.141, 10.487, -12.986], [7.041, 1.85, -12.857], [2.708, 11.561, -12.852], [0.147, 3.963, -12.874], [4.496, 0.681, -12.795], [6.235, 5.159, -12.746], [1.89, 8.394, -12.671], [6.25, 11.508, -12.424], [1.939, 1.878, -12.41], [0.103, 6.357, -12.068], [0.124, 12.811, -12.047], [4.416, 9.493, -12.033], [4.505, 3.11, -11.959], [4.335, 6.671, -10.315], [2.323, 4.106, -10.284], [2.709, 9.933, -10.221], [0.069, 10.597, -10.147], [6.426, 8.849, -10.116], [6.639, 0.217, -10.109], [2.267, -0.0, -10.103], [6.434, 4.257, -10.058], [1.478, 7.331, -10.031], [0.08, 4.255, -8.63], [4.231, 8.923, -8.511], [4.45, 0.055, -8.52], [0.08, 0.043, -8.493], [4.317, 4.27, -8.462], [8.51, 8.505, -8.278], [4.333, 2.17, -6.89], [4.325, 6.581, -6.994], [4.37, 10.944, -6.875], [0.026, 2.161, -6.924], [-0.054, 6.336, -6.855], [0.014, 10.832, -6.919], [6.504, 10.84, -5.366], [6.504, 2.168, -5.366], [6.504, 6.504, -5.366], [2.168, 10.84, -5.366], [2.168, 2.168, -5.366], [2.168, 6.504, -5.366], [6.504, 13.008, -3.833], [6.504, 4.336, -3.833], [6.504, 8.672, -3.833], [2.168, 13.008, -3.833], [2.168, 4.336, -3.833], [2.168, 8.672, -3.833], [0.0, 8.672, -2.3], [0.0, 0.0, -2.3], [0.0, 4.336, -2.3], [4.336, 8.672, -2.3], [4.336, 0.0, -2.3], [4.336, 4.336, -2.3], [0.0, 10.84, -0.766], [0.0, 2.168, -0.766], [0.0, 6.504, -0.766], [4.336, 10.84, -0.766], [4.336, 2.168, -0.766], [4.336, 6.504, -0.766], [2.168, 6.504, 0.766], [2.168, 10.84, 0.766], [2.168, 2.168, 0.766], [6.504, 6.504, 0.766], [6.504, 10.84, 0.766], [6.504, 2.168, 0.766], [2.168, 8.672, 2.3], [2.168, 13.008, 2.3], [2.168, 4.336, 2.3], [6.504, 8.672, 2.3], [6.504, 13.008, 2.3], [6.504, 4.336, 2.3], [4.336, 4.336, 3.833], [4.336, 8.672, 3.833], [4.336, 0.0, 3.833], [0.0, 4.336, 3.833], [0.0, 8.672, 3.833], [0.0, 0.0, 3.833], [4.336, 6.504, 5.366], [4.336, 10.84, 5.366], [4.336, 2.168, 5.366], [0.0, 6.504, 5.366], [0.0, 10.84, 5.366], [0.0, 2.168, 5.366], [6.501, 2.198, 6.951], [6.492, 6.398, 6.894], [6.529, 10.798, 6.942], [2.183, 2.205, 6.958], [2.175, 6.537, 6.913], [2.137, 10.873, 6.844], [1.948, 8.761, 8.377], [6.5, 8.536, 8.416], [6.475, 0.003, 8.454], [2.263, 4.4, 8.487], [2.409, 12.969, 8.467], [6.487, 4.344, 8.58], [4.22, 9.095, 9.755], [0.058, 5.054, 9.913], [0.071, 12.896, 9.929], [8.637, 8.079, 10.285], [4.366, 4.208, 10.382], [4.493, 11.958, 10.476], [7.098, 10.605, 10.952], [2.958, 6.904, 10.979], [2.269, 0.68, 11.269], [2.034, 10.62, 11.99], [6.241, 0.807, 12.026], [6.21, 7.158, 12.034], [1.7, 3.782, 12.128], [0.161, 6.132, 12.56], [4.51, 9.294, 12.668], [4.312, 2.709, 12.826], [0.078, 12.498, 12.867], [6.221, 4.761, 13.169], [1.946, 8.145, 13.26], [8.036, 9.234, 13.35], [6.123, 11.395, 13.387], [1.752, 1.571, 13.58], [3.622, 12.545, 13.589], [3.646, 5.857, 13.549], [7.896, 2.675, 13.625], [1.922, 10.449, 15.054], [6.26, 7.2, 15.043], [6.218, 0.685, 15.151], [1.877, 3.952, 15.15], [7.899, 4.967, 15.247], [3.605, 8.175, 15.245], [7.914, 11.389, 15.324], [3.55, 1.707, 15.412], [0.887, 7.22, 15.669], [5.209, 3.986, 15.73], [5.2, 10.458, 15.79], [0.809, 0.696, 15.928], [7.841, 2.72, 17.088], [3.521, 12.43, 17.104], [7.883, 9.154, 17.084], [3.537, 5.943, 17.072], [0.866, 4.991, 17.523], [5.192, 1.726, 17.559], [0.872, 11.418, 17.547], [5.225, 8.199, 17.503], [6.884, 5.932, 17.868], [2.524, 2.682, 17.959], [6.877, 12.423, 17.917], [2.558, 9.169, 17.859], [0.834, 0.718, 19.28], [5.191, 10.464, 19.24], [0.871, 7.232, 19.242], [5.192, 3.995, 19.267], [2.52, 4.956, 19.645], [6.845, 1.713, 19.649], [2.525, 11.44, 19.639], [6.869, 8.175, 19.633], [8.5, 3.994, 20.035], [4.169, 0.728, 20.054], [8.53, 10.455, 20.041], [4.188, 7.222, 20.009], [2.479, 2.695, 21.418], [6.832, 12.441, 21.356], [2.515, 9.152, 21.367], [6.835, 5.914, 21.434], [4.159, 5.002, 21.794], [8.479, 1.758, 21.785], [4.16, 11.456, 21.752], [8.514, 8.191, 21.771], [1.482, 5.917, 22.153], [5.807, 2.719, 22.167], [1.488, 12.465, 22.156], [5.843, 9.166, 22.154]]}, "structure_relaxed_in_r2scan": {"lattice_angstrom": [[8.672, 0.0, 0.0], [0.0, 13.008, 0.0], [3.197, 4.154, 38.969]], "species": ["Zr", "Zr", "Zr", "Zr", "Ga", "Ga", "Ga", "Ga", "Zr", "Zr", "Zr", "Zr", "Zr", "Zr", "Ga", "Ga", "Zr", "Zr", "Ga", "Ga", "Zr", "Zr", "Zr", "Zr", "Ga", "Ga", "Ga", "Ga", "Zr", "Sb", "Ga", "Zr", "Sb", "Sb", "Sb", "Sb", "Sb", "Ga", "Ga", "Ga", "Ga", "Ga", "Ga", "Sb", "Sb", "Sb", "Sb", "Sb", "Sb", "Ga", "Ga", "Ga", "Ga", "Ga", "Ga", "Sb", "Sb", "Sb", "Sb", "Sb", "Sb", "Ga", "Ga", "Ga", "Ga", "Ga", "Ga", "Sb", "Sb", "Sb", "Sb", "Sb", "Sb", "Ga", "Ga", "Ga", "Ga", "Ga", "Ga", "Sb", "Sb", "Sb", "Sb", "Sb", "Sb", "Ga", "Ga", "Ga", "Ga", "Ga", "Ga", "Sb", "Sb", "Sb", "Sb", "Sb", "Sb", "Ga", "Ga", "Ga", "Ga", "Ga", "Ga", "Sb", "Sb", "Sb", "Sb", "Sb", "Sb", "Ga", "Ga", "Ga", "Ga", "Ga", "Zr", "Sb", "Sb", "Ga", "Sb", "Sb", "Sb", "Sb", "Zr", "Zr", "Zr", "Zr", "Ga", "Ga", "Zr", "Ga", "Ga", "Zr", "Zr", "Zr", "Zr", "Zr", "Zr", "Zr", "Ga", "Ga", "Ga", "Ga", "Zr", "Zr", "Zr", "Zr", "Zr", "Zr", "Zr", "Zr", "Ga", "Ga", "Ga", "Ga", "Zr", "Zr", "Zr", "Zr", "Zr", "Zr", "Zr", "Zr", "Ga", "Ga", "Ga", "Ga", "Zr", "Zr", "Zr", "Zr", "Zr", "Zr", "Zr", "Zr", "Ga", "Ga", "Ga", "Ga", "Zr", "Zr", "Zr", "Zr"], "cartesian_positions_angstrom": [[5.53, 6.342, -15.523], [1.165, 9.618, -15.507], [1.219, 3.07, -15.375], [5.476, 12.832, -15.385], [2.823, 7.298, -15.09], [7.191, 3.978, -15.038], [7.144, 10.577, -14.988], [2.811, 0.754, -14.903], [4.459, 9.623, -14.803], [0.102, 12.908, -14.751], [0.16, 6.327, -14.724], [4.511, 3.056, -14.704], [2.761, 5.116, -13.177], [7.025, 8.363, -13.16], [4.479, 7.238, -13.075], [0.168, 10.49, -13.023], [7.069, 1.875, -12.874], [2.721, 11.57, -12.925], [0.184, 3.972, -12.872], [4.52, 0.682, -12.835], [6.239, 5.14, -12.733], [1.891, 8.386, -12.677], [6.27, 11.485, -12.403], [1.941, 1.857, -12.407], [0.089, 6.376, -12.033], [0.12, 12.81, -12.063], [4.42, 9.509, -12.051], [4.503, 3.104, -11.982], [4.326, 6.757, -10.34], [2.32, 4.103, -10.308], [2.734, 9.93, -10.275], [0.087, 10.554, -10.164], [6.46, 8.846, -10.213], [6.651, 0.301, -10.154], [2.25, -0.02, -10.128], [6.42, 4.306, -10.041], [1.504, 7.366, -10.017], [0.082, 4.23, -8.641], [4.236, 8.922, -8.5], [4.45, 0.057, -8.554], [0.063, 0.026, -8.484], [4.295, 4.307, -8.423], [8.521, 8.522, -8.25], [4.331, 2.167, -6.899], [4.321, 6.604, -6.969], [4.376, 10.963, -6.892], [0.028, 2.154, -6.927], [-0.05, 6.318, -6.87], [0.008, 10.836, -6.896], [6.504, 10.84, -5.366], [6.504, 2.168, -5.366], [6.504, 6.504, -5.366], [2.168, 10.84, -5.366], [2.168, 2.168, -5.366], [2.168, 6.504, -5.366], [6.504, 13.008, -3.833], [6.504, 4.336, -3.833], [6.504, 8.672, -3.833], [2.168, 13.008, -3.833], [2.168, 4.336, -3.833], [2.168, 8.672, -3.833], [0.0, 8.672, -2.3], [0.0, 0.0, -2.3], [0.0, 4.336, -2.3], [4.336, 8.672, -2.3], [4.336, 0.0, -2.3], [4.336, 4.336, -2.3], [0.0, 10.84, -0.766], [0.0, 2.168, -0.766], [0.0, 6.504, -0.766], [4.336, 10.84, -0.766], [4.336, 2.168, -0.766], [4.336, 6.504, -0.766], [2.168, 6.504, 0.766], [2.168, 10.84, 0.766], [2.168, 2.168, 0.766], [6.504, 6.504, 0.766], [6.504, 10.84, 0.766], [6.504, 2.168, 0.766], [2.168, 8.672, 2.3], [2.168, 13.008, 2.3], [2.168, 4.336, 2.3], [6.504, 8.672, 2.3], [6.504, 13.008, 2.3], [6.504, 4.336, 2.3], [4.336, 4.336, 3.833], [4.336, 8.672, 3.833], [4.336, 0.0, 3.833], [0.0, 4.336, 3.833], [0.0, 8.672, 3.833], [0.0, 0.0, 3.833], [4.336, 6.504, 5.366], [4.336, 10.84, 5.366], [4.336, 2.168, 5.366], [0.0, 6.504, 5.366], [0.0, 10.84, 5.366], [0.0, 2.168, 5.366], [6.498, 2.178, 6.951], [6.491, 6.368, 6.882], [6.532, 10.763, 6.927], [2.181, 2.215, 6.95], [2.177, 6.549, 6.909], [2.135, 10.856, 6.856], [1.869, 8.758, 8.392], [6.461, 8.502, 8.408], [6.425, -0.039, 8.432], [2.268, 4.41, 8.487], [2.404, 13.0, 8.482], [6.479, 4.33, 8.597], [4.178, 9.099, 9.732], [0.062, 5.087, 9.888], [-0.055, 12.871, 9.985], [8.552, 8.026, 10.306], [4.34, 4.312, 10.418], [4.448, 11.916, 10.431], [7.03, 10.548, 11.003], [2.982, 6.965, 11.019], [2.177, 0.441, 11.268], [1.965, 10.594, 11.994], [6.184, 0.812, 12.044], [6.156, 7.131, 12.071], [1.648, 3.771, 12.119], [0.098, 6.067, 12.589], [4.447, 9.275, 12.678], [4.277, 2.711, 12.856], [-0.004, 12.48, 12.871], [6.158, 4.747, 13.225], [1.843, 8.128, 13.298], [7.947, 9.232, 13.415], [6.05, 11.375, 13.388], [1.683, 1.548, 13.501], [3.576, 12.555, 13.585], [3.569, 5.861, 13.577], [7.836, 2.684, 13.683], [1.867, 10.47, 15.051], [6.188, 7.206, 15.054], [6.161, 0.684, 15.149], [1.816, 3.937, 15.126], [7.836, 4.974, 15.287], [3.544, 8.189, 15.245], [7.864, 11.404, 15.356], [3.501, 1.715, 15.411], [0.836, 7.2, 15.69], [5.162, 3.977, 15.771], [5.148, 10.443, 15.797], [0.775, 0.691, 15.888], [7.862, 2.719, 17.094], [3.538, 12.455, 17.106], [7.904, 9.168, 17.069], [3.549, 5.97, 17.067], [0.896, 4.989, 17.533], [5.213, 1.727, 17.564], [0.894, 11.426, 17.543], [5.262, 8.202, 17.531], [6.913, 5.934, 17.891], [2.554, 2.682, 17.957], [6.892, 12.419, 17.913], [2.594, 9.165, 17.876], [0.907, 0.704, 19.291], [5.262, 10.458, 19.27], [0.94, 7.234, 19.258], [5.253, 3.99, 19.284], [2.591, 4.964, 19.641], [6.914, 1.711, 19.656], [2.597, 11.433, 19.652], [6.942, 8.175, 19.644], [8.587, 3.997, 20.021], [4.243, 0.726, 20.047], [8.618, 10.44, 20.031], [4.286, 7.221, 20.029], [2.593, 2.712, 21.409], [6.942, 12.449, 21.355], [2.639, 9.166, 21.396], [6.97, 5.916, 21.456], [4.284, 5.001, 21.785], [8.602, 1.752, 21.752], [4.284, 11.464, 21.762], [8.638, 8.193, 21.774], [1.622, 5.94, 22.173], [5.938, 2.726, 22.211], [1.62, 12.472, 22.188], [5.975, 9.188, 22.181]]}}, {"contact_face": "(001)", "contact_strains_percent": [2.2, 2.2], "area_angstrom2": 94.0, "formula": "Ga61Sb44Zr43", "electron_barrier_eV": 0.31, "hole_barrier_eV": 0.23, "interface_energy_J_per_m2": 0.42, "k_mesh": [4, 4, 1], "largest_force_eV_per_angstrom": 0.069, "relaxation_settled": true, "thickest_mixed_layer_angstrom": 1.3, "contact_atoms": 64, "contact_atoms_over_3.6_angstrom_from_the_semiconductors": 39, "structure_from_the_learned_potential": {"lattice_angstrom": [[4.336, 8.672, 0.0], [-8.672, 4.336, 0.0], [-0.465, -4.454, 39.414]], "species": ["Ga", "Ga", "Ga", "Ga", "Zr", "Zr", "Zr", "Zr", "Zr", "Zr", "Zr", "Zr", "Ga", "Ga", "Sb", "Sb", "Sb", "Sb", "Sb", "Zr", "Zr", "Ga", "Ga", "Ga", "Ga", "Ga", "Sb", "Sb", "Sb", "Sb", "Sb", "Ga", "Ga", "Ga", "Ga", "Ga", "Sb", "Sb", "Sb", "Sb", "Sb", "Ga", "Ga", "Ga", "Ga", "Ga", "Sb", "Sb", "Sb", "Sb", "Sb", "Ga", "Ga", "Ga", "Ga", "Ga", "Sb", "Sb", "Sb", "Sb", "Sb", "Ga", "Ga", "Ga", "Ga", "Ga", "Sb", "Sb", "Sb", "Sb", "Sb", "Ga", "Ga", "Ga", "Ga", "Ga", "Sb", "Sb", "Sb", "Sb", "Sb", "Ga", "Ga", "Ga", "Ga", "Ga", "Sb", "Sb", "Sb", "Sb", "Sb", "Ga", "Ga", "Ga", "Sb", "Sb", "Sb", "Zr", "Ga", "Ga", "Sb", "Ga", "Ga", "Ga", "Zr", "Zr", "Zr", "Zr", "Zr", "Zr", "Zr", "Zr", "Ga", "Ga", "Ga", "Ga", "Zr", "Zr", "Zr", "Zr", "Zr", "Zr", "Zr", "Zr", "Ga", "Ga", "Ga", "Ga", "Zr", "Zr", "Zr", "Zr", "Zr", "Zr", "Zr", "Zr", "Ga", "Ga", "Ga", "Ga", "Zr", "Zr", "Zr", "Zr", "Zr", "Zr", "Zr", "Zr"], "cartesian_positions_angstrom": [[0.514, 6.679, -16.902], [-1.64, 2.337, -16.812], [-3.761, 8.815, -16.782], [-5.964, 4.447, -16.594], [3.052, 6.298, -15.648], [0.207, 4.166, -15.64], [0.89, 9.202, -15.555], [-5.651, 7.018, -15.544], [0.14, 0.43, -15.503], [-1.967, 6.997, -15.481], [-1.96, 10.576, -15.405], [-3.398, 4.21, -15.375], [-1.6, 2.305, -14.184], [-3.998, 8.824, -14.166], [0.632, 6.69, -14.015], [1.004, 2.544, -13.392], [-4.294, 11.563, -13.215], [0.053, 10.836, -13.178], [-3.737, 6.186, -13.133], [-6.14, 4.41, -13.027], [-1.137, 4.71, -12.719], [-2.294, 9.765, -12.545], [-2.057, 2.092, -11.64], [0.892, 6.398, -11.356], [-6.087, 6.494, -11.202], [-1.787, 6.59, -10.91], [2.095, 8.554, -10.157], [-6.472, 4.029, -10.084], [2.18, 4.43, -9.981], [-2.205, 8.956, -9.967], [-2.177, 4.149, -9.821], [-4.349, 12.955, -8.58], [0.047, 8.782, -8.469], [-4.449, 4.342, -8.422], [-4.37, 8.761, -8.401], [0.045, 4.252, -8.366], [0.004, 10.876, -6.866], [-4.335, 6.536, -6.932], [-4.343, 10.896, -6.885], [0.005, 2.072, -6.912], [-0.003, 6.529, -6.952], [2.168, 6.504, -5.366], [-2.168, 2.168, -5.366], [-2.168, 6.504, -5.366], [-2.168, 10.84, -5.366], [-6.504, 6.504, -5.366], [2.168, 8.672, -3.833], [-2.168, 4.336, -3.833], [-2.168, 8.672, -3.833], [-6.504, 4.336, -3.833], [-6.504, 8.672, -3.833], [-4.336, 8.672, -2.3], [0.0, 0.0, -2.3], [0.0, 4.336, -2.3], [0.0, 8.672, -2.3], [-4.336, 4.336, -2.3], [-4.336, 10.84, -0.766], [0.0, 2.168, -0.766], [0.0, 6.504, -0.766], [0.0, 10.84, -0.766], [-4.336, 6.504, -0.766], [-2.168, 6.504, 0.766], [-2.168, 10.84, 0.766], [-6.504, 6.504, 0.766], [2.168, 6.504, 0.766], [-2.168, 2.168, 0.766], [-2.168, 8.672, 2.3], [-6.504, 4.336, 2.3], [-6.504, 8.672, 2.3], [2.168, 8.672, 2.3], [-2.168, 4.336, 2.3], [0.0, 4.336, 3.833], [0.0, 8.672, 3.833], [-4.336, 4.336, 3.833], [-4.336, 8.672, 3.833], [0.0, 0.0, 3.833], [0.0, 6.504, 5.366], [0.0, 10.84, 5.366], [-4.336, 6.504, 5.366], [-4.336, 10.84, 5.366], [0.0, 2.168, 5.366], [-6.516, 6.594, 6.966], [2.213, 6.388, 7.015], [-2.157, 2.103, 6.892], [-2.159, 6.549, 6.833], [-2.184, 10.861, 6.904], [-2.532, 8.674, 8.298], [-1.886, 4.341, 8.316], [-6.822, 4.392, 8.445], [1.498, 4.296, 8.53], [2.351, 8.663, 8.528], [-4.349, 4.346, 9.366], [-0.086, 8.321, 9.415], [-6.51, 8.184, 11.117], [-0.042, 10.709, 11.107], [-3.952, 10.877, 11.134], [-4.23, 6.58, 11.134], [-2.182, 8.645, 11.158], [-6.829, 4.561, 11.213], [2.45, 9.212, 11.227], [-1.461, 4.23, 11.248], [-0.293, 6.665, 11.417], [0.135, 2.152, 12.005], [2.193, 6.548, 12.073], [-4.676, 8.981, 13.385], [-1.824, 11.303, 13.404], [-6.069, 6.156, 13.421], [-2.48, 2.564, 13.422], [0.49, 8.454, 13.408], [0.534, 4.71, 13.434], [4.041, 8.365, 13.438], [-2.385, 6.116, 13.424], [-2.106, 8.714, 14.454], [-4.261, 4.365, 14.669], [0.07, 2.217, 14.696], [2.269, 6.555, 14.708], [-6.858, 4.59, 16.007], [-0.347, 6.803, 15.986], [-3.999, 6.964, 15.988], [2.456, 9.148, 16.006], [-0.189, 10.44, 15.98], [-6.635, 8.277, 16.015], [-1.657, 4.16, 16.01], [-3.825, 10.622, 15.998], [0.078, 2.206, 17.33], [-2.09, 8.703, 17.324], [-4.259, 4.365, 17.305], [2.245, 6.543, 17.338], [-2.51, 2.46, 18.651], [-4.669, 8.959, 18.657], [0.324, 4.795, 18.645], [-1.839, 11.282, 18.664], [-4.516, 12.625, 18.652], [-2.34, 6.118, 18.664], [-6.007, 6.285, 18.652], [0.49, 8.459, 18.667], [-4.252, 4.361, 19.972], [2.24, 6.547, 19.974], [0.07, 2.208, 19.942], [-2.083, 8.701, 20.001], [-6.85, 4.578, 21.281], [-0.362, 6.803, 21.357], [-3.992, 6.959, 21.323], [2.435, 9.158, 21.298], [-0.174, 10.434, 21.355], [-6.656, 8.286, 21.294], [-1.663, 4.164, 21.338], [-3.823, 10.605, 21.32]]}, "structure_relaxed_in_r2scan": {"lattice_angstrom": [[4.336, 8.672, 0.0], [-8.672, 4.336, 0.0], [-0.488, -4.442, 39.453]], "species": ["Ga", "Ga", "Ga", "Ga", "Zr", "Zr", "Zr", "Zr", "Zr", "Zr", "Zr", "Zr", "Ga", "Ga", "Sb", "Sb", "Sb", "Sb", "Sb", "Zr", "Zr", "Ga", "Ga", "Ga", "Ga", "Ga", "Sb", "Sb", "Sb", "Sb", "Sb", "Ga", "Ga", "Ga", "Ga", "Ga", "Sb", "Sb", "Sb", "Sb", "Sb", "Ga", "Ga", "Ga", "Ga", "Ga", "Sb", "Sb", "Sb", "Sb", "Sb", "Ga", "Ga", "Ga", "Ga", "Ga", "Sb", "Sb", "Sb", "Sb", "Sb", "Ga", "Ga", "Ga", "Ga", "Ga", "Sb", "Sb", "Sb", "Sb", "Sb", "Ga", "Ga", "Ga", "Ga", "Ga", "Sb", "Sb", "Sb", "Sb", "Sb", "Ga", "Ga", "Ga", "Ga", "Ga", "Sb", "Sb", "Sb", "Sb", "Sb", "Ga", "Ga", "Ga", "Sb", "Sb", "Sb", "Zr", "Ga", "Ga", "Sb", "Ga", "Ga", "Ga", "Zr", "Zr", "Zr", "Zr", "Zr", "Zr", "Zr", "Zr", "Ga", "Ga", "Ga", "Ga", "Zr", "Zr", "Zr", "Zr", "Zr", "Zr", "Zr", "Zr", "Ga", "Ga", "Ga", "Ga", "Zr", "Zr", "Zr", "Zr", "Zr", "Zr", "Zr", "Zr", "Ga", "Ga", "Ga", "Ga", "Zr", "Zr", "Zr", "Zr", "Zr", "Zr", "Zr", "Zr"], "cartesian_positions_angstrom": [[0.551, 6.655, -16.947], [-1.629, 2.321, -16.845], [-3.764, 8.82, -16.792], [-5.95, 4.438, -16.668], [3.08, 6.328, -15.648], [0.264, 4.133, -15.661], [0.871, 9.201, -15.58], [-5.664, 7.007, -15.558], [0.179, 0.426, -15.511], [-1.97, 6.962, -15.566], [-1.961, 10.605, -15.382], [-3.357, 4.204, -15.419], [-1.584, 2.27, -14.194], [-4.023, 8.83, -14.144], [0.619, 6.646, -14.043], [1.013, 2.581, -13.364], [-4.308, 11.632, -13.202], [0.055, 10.824, -13.209], [-3.745, 6.196, -13.216], [-6.118, 4.441, -12.992], [-1.169, 4.713, -12.762], [-2.347, 9.805, -12.518], [-2.059, 2.115, -11.622], [0.866, 6.392, -11.339], [-6.101, 6.482, -11.138], [-1.817, 6.574, -10.955], [2.093, 8.554, -10.168], [-6.482, 4.008, -10.046], [2.177, 4.431, -9.952], [-2.211, 8.922, -9.959], [-2.188, 4.162, -9.802], [-4.361, 12.951, -8.573], [0.05, 8.779, -8.473], [-4.45, 4.344, -8.4], [-4.371, 8.76, -8.388], [0.044, 4.257, -8.351], [0.002, 10.87, -6.859], [-4.333, 6.539, -6.915], [-4.341, 10.896, -6.876], [0.0, 2.071, -6.906], [-0.005, 6.538, -6.943], [2.168, 6.504, -5.366], [-2.168, 2.168, -5.366], [-2.168, 6.504, -5.366], [-2.168, 10.84, -5.366], [-6.504, 6.504, -5.366], [2.168, 8.672, -3.833], [-2.168, 4.336, -3.833], [-2.168, 8.672, -3.833], [-6.504, 4.336, -3.833], [-6.504, 8.672, -3.833], [-4.336, 8.672, -2.3], [0.0, 0.0, -2.3], [0.0, 4.336, -2.3], [0.0, 8.672, -2.3], [-4.336, 4.336, -2.3], [-4.336, 10.84, -0.766], [0.0, 2.168, -0.766], [0.0, 6.504, -0.766], [0.0, 10.84, -0.766], [-4.336, 6.504, -0.766], [-2.168, 6.504, 0.766], [-2.168, 10.84, 0.766], [-6.504, 6.504, 0.766], [2.168, 6.504, 0.766], [-2.168, 2.168, 0.766], [-2.168, 8.672, 2.3], [-6.504, 4.336, 2.3], [-6.504, 8.672, 2.3], [2.168, 8.672, 2.3], [-2.168, 4.336, 2.3], [0.0, 4.336, 3.833], [0.0, 8.672, 3.833], [-4.336, 4.336, 3.833], [-4.336, 8.672, 3.833], [0.0, 0.0, 3.833], [0.0, 6.504, 5.366], [0.0, 10.84, 5.366], [-4.336, 6.504, 5.366], [-4.336, 10.84, 5.366], [0.0, 2.168, 5.366], [-6.512, 6.596, 6.953], [2.208, 6.395, 7.006], [-2.155, 2.082, 6.899], [-2.151, 6.57, 6.847], [-2.184, 10.886, 6.9], [-2.581, 8.704, 8.289], [-1.9, 4.332, 8.323], [-6.832, 4.405, 8.462], [1.518, 4.296, 8.501], [2.315, 8.654, 8.525], [-4.359, 4.362, 9.345], [-0.122, 8.313, 9.375], [-6.554, 8.223, 11.103], [-0.055, 10.705, 11.107], [-3.97, 10.865, 11.084], [-4.249, 6.608, 11.124], [-2.185, 8.652, 11.146], [-6.886, 4.574, 11.227], [2.497, 9.185, 11.22], [-1.484, 4.248, 11.229], [-0.285, 6.678, 11.363], [0.139, 2.167, 11.986], [2.177, 6.546, 12.056], [-4.692, 8.966, 13.347], [-1.862, 11.303, 13.375], [-6.054, 6.174, 13.406], [-2.484, 2.557, 13.393], [0.498, 8.464, 13.392], [0.502, 4.721, 13.417], [4.055, 8.341, 13.43], [-2.369, 6.116, 13.393], [-2.111, 8.713, 14.495], [-4.269, 4.363, 14.659], [0.063, 2.213, 14.659], [2.263, 6.544, 14.686], [-6.864, 4.609, 15.967], [-0.352, 6.796, 15.96], [-4.01, 6.96, 15.97], [2.474, 9.14, 15.958], [-0.189, 10.442, 15.965], [-6.659, 8.278, 15.972], [-1.668, 4.136, 15.972], [-3.832, 10.605, 15.97], [0.075, 2.2, 17.346], [-2.098, 8.697, 17.308], [-4.266, 4.367, 17.304], [2.246, 6.537, 17.344], [-2.519, 2.444, 18.643], [-4.674, 8.946, 18.66], [0.309, 4.798, 18.643], [-1.85, 11.286, 18.648], [-4.501, 12.622, 18.654], [-2.335, 6.116, 18.655], [-6.006, 6.294, 18.664], [0.487, 8.455, 18.642], [-4.248, 4.358, 19.97], [2.231, 6.546, 19.973], [0.063, 2.212, 19.932], [-2.076, 8.7, 20.002], [-6.84, 4.596, 21.316], [-0.365, 6.793, 21.386], [-3.99, 6.952, 21.37], [2.447, 9.144, 21.321], [-0.179, 10.441, 21.395], [-6.671, 8.303, 21.335], [-1.682, 4.155, 21.364], [-3.833, 10.602, 21.345]]}}], "notes_on_the_results": {"notes": ["at electron barriers under 0.20 eV the Fermi level is inside r²SCAN's own conduction band, whose electrons may hold the barrier up", "at hole barriers under −0.07 eV the Fermi level is inside r²SCAN's own valence band, whose holes may hold the barrier up", "in 1 of its 2 cells the two crystals have mixed, so the interface isn't abrupt: the barrier there is that of the mixed layer found, and not of the contact's own crystal and face, and the interface energy includes the heat of that reaction, as far as this thin cell and short search let it go", "the search could add or remove atoms at the chemical potentials given, as if from a reservoir, and the interface energy includes what that gained; had the two crystals been their only source, with pure elements left over, the same cells would give 0.34 J/m², or less if those elements reacted in turn", "the calculated gap is 0.2 to 0.4 eV narrower than the measured one"]}, "run_times": ["structure search with the learned potential PET-MAD, 2 runs (148 to 182 atoms): 607 to 1,059 s each on 16 vCPUs (AMD EPYC).", "r²SCAN relaxation in our DFT code (182 atoms): 397 s on 60 vCPUs (AMD EPYC).", "r²SCAN single point in our DFT code (182 atoms): 329 s on 60 vCPUs (AMD EPYC).", "r²SCAN relaxation in our DFT code (148 atoms): 190 s on 16 vCPUs (AMD EPYC).", "r²SCAN single point in our DFT code (148 atoms): 162 s on 60 vCPUs (AMD EPYC)."]}